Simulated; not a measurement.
{"formula": "AgCoF3", "space_group": "R-3c", "property": "altermagnetism and spin splitting", "method": {"name": "r²SCAN+U (U = 2.3 eV on Co)", "program": "dft", "known_error": "Its classing of a given order agreed with a second analysis for all 137 antiferromagnets in our tests, and r²SCAN overstated the largest splitting by 40% in the one metal that we set against photoemission (Yang et al., arXiv:2405.12575)."}, "notes": ["In the calculated order, spins are opposed in all of the Co–Co pairs at 3.98 Å and in none at 5.56 Å. The real crystal's pattern can be another.", "A mean splitting is over a k-mesh with points where symmetry allows no splitting, which in our tests made it typically 5% too low, and can hide most of a small one.", "The remaining notes are on the crystal's structure and ground state.", "In our tests on five chlorides and bromides, the gap in r²SCAN with a U was up to 1.5 eV too narrow. We have tested no fluoride, whose gap may be several eV too narrow.", "r²SCAN+U can choose the wrong magnetic order, or give one to a crystal that really has none."], "values": {"is_altermagnet": true, "largest_spin_moment_within_a_sphere_μB": 2.64, "wave_type": "g", "mean_splitting_in_the_top_1_eV_of_filled_states_eV": 0.009, "mean_splitting_in_the_bottom_1_eV_of_empty_states_eV": 0.002, "largest_splitting_in_those_filled_states_eV": 0.056, "is_clearly_below_other_sorts_of_order": true, "best_other_order_less_best_altermagnet_meV_per_magnetic_atom": 11}, "structure": {"cell": {"a": 5.689, "c": 13.441}, "sites": [["Ag", "6a", 0, 0, 0.25], ["Co", "6b", 0, 0, 0], ["F", "18e", 0.4185, 0, 0.25]], "relaxed_in": "r²SCAN+U (U = 2.3 eV on Co)", "starting_structure": "a calculated one from the Alexandria database"}, "ground_state": {"method": "r²SCAN+U", "program": "dft", "energy_above_hull_meV_per_atom": 0, "magnetic_order": "antiferromagnetic"}, "notes_on_the_results": {"notes": ["It is an altermagnet, of g-wave type. No translation or inversion takes one spin's atoms to the other's, but a twofold rotation does. So the two spins' bands are split, with a sign that changes across four surfaces through Γ. Of the orders that were searched, the best that isn't an altermagnet lies 11 meV per Co higher. That compares the best order of each sort on the structure and k-points of the search's rougher runs, and so leaves out what each gains by relaxing. An order that alternates from cell to cell is no altermagnet. For each of the 3 distinct ways to double the cell, the one that is most like this order was also run, with no atom moved from this order's own relaxed structure. The lowest of those, which alternates across the (012) planes, lies 11 meV per Co higher. The energy that is given for the best other order counts the lowest of the doubled cells too.", "The splittings leave out spin–orbit coupling, and are between each band and the same band of the other spin at its k-point. The largest splitting found in the top 1 eV of the filled states is 0.056 eV, between −0.81 and −0.75 eV from the valence top, at a point near k = (0.33, 0.17, 0.17). Bands are paired in order of energy, which understates a splitting where they cross. Here k is in the reciprocal axes of the conventional cell."]}, "run_times": {"this_property": ["r²SCAN+U single point, 2 runs (spin-polarised): 21 s (10 atoms, 6×6×6 k-mesh) and 37 s (20 atoms, 108 k-points) on 4 vCPUs (AMD EPYC).", "r²SCAN+U single point, 2 runs (20 atoms, 108 k-points, spin-polarised): 23 to 28 s each on 16 vCPUs (AMD EPYC).", "Together these used 17 vCPU-minutes."]}}